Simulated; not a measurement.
{"formula": "MgMnB4", "space_group": "P6/mmm", "property": "Bader charges", "method": {"name": "r²SCAN, with Bader's analysis of the density", "program": "our DFT code", "known_error": "In our tests on over 100 crystals, our DFT code's and VASP's mean charges of an element differed by 0.01 e in the median, and by about 0.3 e at most, in perchlorates, where our DFT code's match a calculation with all the electrons."}, "notes": ["A Bader charge is not an oxidation state: in a salt it's usually smaller, and in an alloy it also counts how the atoms share the space.", "Our own script averages the atoms' charges, and gives any maximum of the density on a bond between two like atoms of a non-metal or metalloid to those atoms.", "Electrons between the atoms, as in an electride, count as an atom's unless the density has a maximum there.", "The remaining notes are on the crystal's structure and ground state.", "r²SCAN can give a metal moments that are too large, or that the real one lacks, and can choose the wrong order."], "caution": "The crystal's structure or ground state is in some doubt; see the notes after the results.", "values": {"mean_charges_e": {"Mg": 1.68, "Mn": 1.07, "B": -0.69}, "mean_basin_volumes_Å3": {"Mg": 4.9, "Mn": 8.7, "B": 9.8}}, "structure": {"cell": {"a": 3.029, "c": 6.625}, "sites": [["Mg", "1a", 0, 0, 0], ["Mn", "1b", 0, 0, 0.5], ["B", "4h", "1/3", "2/3", 0.2665]], "relaxed_in": "r²SCAN", "starting_structure": "a calculated one from the Open Quantum Materials Database"}, "ground_state": {"method": "r²SCAN", "program": "our DFT code", "energy_above_hull_meV_per_atom": 46, "magnetic_order": "antiferromagnetic", "kind_of_order_is_decided_in_this_method": false}, "notes_on_the_results": {"notes": ["The remaining notes are on the crystal's structure and ground state.", "The crystal lies 46 meV per atom above another structure of this formula, one from OQMD in space group Pbam.", "The magnetic order is undecided, since the lowest states are too close to rank with confidence."]}, "run_times": {"this_property": ["Our DFT code, r²SCAN single point with Bader charges (12 atoms, 1,024 k-points, spin-polarised): 14 s on 16 vCPUs (Intel Xeon)."]}}